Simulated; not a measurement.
{"material": "Ag(111) on Sr-ended SrSnO₃(010) (orthorhombic perovskite structure)", "family": "metal films on oxides and halides", "design": {"metal": "Ag(111)", "substrate": "SrSnO3(010):Sr"}, "interface": "Ag(111) on Sr-ended SrSnO₃(010) (orthorhombic perovskite structure)", "metal_structure": "fcc", "model": "A clean film on a clean face, at 0 K. It is strained to a common cell with at least six of its atoms to a layer, and never to a smaller one or a multiple of that, even where the two lattices match, so it usually meets the face at many different sites. The work of adhesion is the work to part them, or twice the metal's surface energy if that is less. The contact angle follows from it by the Young–Dupré equation.", "method": "r²SCAN+rVV10 with PAW at 450 eV, in the DFT code. The learned potential PET-MAD searched for the face's reconstruction and the film's placing, and DFT relaxed the lowest that it found, with the ceramic's lower half held and the film's outer layers rigid. There is no dipole correction. Each material's crystal and surface energy, and an insulator's band edges, were calculated once beforehand, and aren't among this design's timed runs.", "check_against_measurements": {"summary": "The work of adhesion was compared with published wetting, mostly read at second hand (Harding 1970, Ogino 1973, Li 1992, Gladkikh 2015, and others). Nearly all is of liquid drops, whose works were divided by 0.78, the median ratio of the liquids' measured tensions to the calculated surface energies. On 46 pairs, changes were 0.73 J/m² off, against 0.84 for predicting none, but changes of substrate alone were no better than predicting none, and Fe, Co and Ni on silica came out about 1 J/m² too low. So the least change is supported only for a change of metal. A single contact angle, fitted to all pairs, does better, at 0.60. Pairs that reacted in the laboratory were left out, though some are allowed here, such as Ti on MgO. The angle was not scored, and the height and the barrier are unchecked. Three pairs that were found later, on Y₂O₃ and BaTiO₃, were missed by 0.4 to 0.6 J/m², and leave those figures nearly as they are. Only 16 of the listed crystals were compared, so the rest are unchecked, as are films of Sb, Bi and compounds.", "properties": {"work of adhesion": {"bar": "missed, with an error in a change of 0.73 J/m² where at most 0.45 was allowed, and 73% of signs right where 80% were needed", "least_change_taken_as_resolved": "0.8 J/m²"}}, "failed": {"a work of adhesion's change between two substrates": "an error in a change of 0.68 J/m², against a bar of 0.45 and 0.60 for predicting no change"}}, "warnings": ["This face's ending names its highest atoms, or an ionic crystal's highest cation, which needn't make up its whole outer plane."], "work_of_adhesion_J_per_m2": 0.7, "work_to_part_J_per_m2": 0.7, "work_to_part_before_sides_relax_J_per_m2": 0.81, "work_to_part_by_PET_MAD_J_per_m2": 0.41, "given_back_as_sides_relax_J_per_m2": {"film": 0.08, "ceramic": 0.02}, "contact_angle_degrees": 116, "metal_surface_energy_J_per_m2": 1.24, "ceramic_surface_energy_mean_of_both_faces_J_per_m2": 1.5, "first_layer_above_highest_ceramic_atom_angstrom": 2.75, "first_layer_to_nearest_ceramic_atom": {"Ag–Sr": {"least_angstrom": 3.2, "mean_angstrom": 3.39, "film_atoms": 14, "film_atoms_near_the_least": 12, "near_means_within_angstrom": 0.35}, "Ag–O": {"least_angstrom": 2.46, "mean_angstrom": 3.23, "film_atoms": 14, "film_atoms_near_the_least": 4, "near_means_within_angstrom": 0.35}, "Ag–Sn": {"least_angstrom": 4.48, "mean_angstrom": 5.07, "film_atoms": 14, "film_atoms_near_the_least": 4, "near_means_within_angstrom": 0.35}}, "in_the_top_angstrom_of_a_cell_of_the_bare_face": "2 O and 2 Sr", "area_angstrom2": 97.8, "film_principal_strains": [0.0272, -0.0549], "angle_as_laid_between_film_shortest_in_plane_bond_and_face_shortest_repeat_degrees": 0.0, "k_mesh": [5, 2, 1], "electron_barrier_with_HSE06_edges_eV": 1.03, "ceramic_HSE06_gap_on_its_mesh_eV": 3.64, "barrier_range_over_the_middle_atoms_eV": 0.19, "barrier_definition": "The bulk's HSE06 conduction edge, lined up on the electrostatic potential at the slab's middle atoms, less the slab's r²SCAN+rVV10 Fermi level. The range is the span of those atoms' line-ups. That span is between single sites of a thin, relaxed slab, and isn't the mean's error. In 173 test designs the innermost atoms alone moved the mean by at most about 0.25 eV.", "bulk_HSE06_and_r2SCAN_edges_seconds_on_16_CPUs": 79, "crystals": ["SrSnO₃ is indexed in Pnma, with a = 5.713 Å, b = 8.066 Å, c = 5.703 Å, as DFT relaxed it. It started from the Crystallography Open Database's entry 9014162, which PET-MAD relaxed first."], "structure_relaxed_by_PET_MAD": {"cell_angstrom": [[5.703, 0.0, 0.0], [0.0, 17.14, 0.0], [0.0, 0.0, 35.442]], "elements": ["Sr", "Sr", "Sr", "Sr", "Sr", "Sr", "O", "O", "O", "O", "O", "O", "O", "O", "O", "O", "O", "O", "Sn", "Sn", "Sn", "Sn", "Sn", "Sn", "O", "O", "O", "O", "O", "O", "Sr", "Sr", "Sr", "Sr", "Sr", "Sr", "O", "O", "O", "O", "O", "O", "O", "O", "O", "O", "O", "O", "Sn", "Sn", "Sn", "Sn", "Sn", "Sn", "O", "O", "O", "O", "O", "O", "Sr", "Sr", "Sr", "Sr", "Sr", "Sr", "O", "O", "O", "O", "O", "O", "O", "O", "O", "O", "O", "O", "Sn", "Sn", "Sn", "Sn", "Sn", "Sn", "O", "O", "O", "O", "O", "O", "Sr", "Sr", "Sr", "Sr", "Sr", "Sr", "O", "O", "O", "O", "O", "O", "O", "O", "O", "O", "O", "O", "Sn", "Sn", "Sn", "Sn", "Sn", "Sn", "O", "O", "O", "O", "O", "O", "Ag", "Ag", "Ag", "Ag", "Ag", "Ag", "Ag", "Ag", "Ag", "Ag", "Ag", "Ag", "Ag", "Ag", "Ag", "Ag", "Ag", "Ag", "Ag", "Ag", "Ag", "Ag", "Ag", "Ag", "Ag", "Ag", "Ag", "Ag", "Ag", "Ag", "Ag", "Ag", "Ag", "Ag", "Ag", "Ag", "Ag", "Ag", "Ag", "Ag", "Ag", "Ag", "Ag", "Ag", "Ag", "Ag", "Ag", "Ag", "Ag", "Ag", "Ag", "Ag", "Ag", "Ag", "Ag", "Ag"], "positions_angstrom": [[2.923, 16.948, 19.74], [2.895, 5.593, 19.719], [2.908, 11.264, 19.754], [5.636, 14.144, 19.742], [5.661, 2.652, 19.762], [5.663, 8.394, 19.695], [3.14, 14.379, 19.902], [3.17, 2.998, 19.95], [3.157, 8.62, 19.927], [5.423, 11.482, 19.949], [5.412, 0.066, 19.908], [5.4, 5.838, 19.93], [1.648, 12.63, 18.127], [1.661, 1.219, 18.139], [1.632, 6.937, 18.09], [1.198, 15.489, 18.084], [1.193, 4.068, 18.141], [1.232, 9.793, 18.118], [2.845, 14.278, 17.877], [2.848, 2.867, 17.894], [2.856, 8.568, 17.875], [0.009, 17.142, 17.879], [-0.0, 5.704, 17.876], [0.018, 11.423, 17.881], [4.053, 15.94, 17.595], [4.03, 4.535, 17.622], [4.067, 10.222, 17.643], [4.512, 13.071, 17.642], [4.511, 1.677, 17.642], [4.505, 7.366, 17.606], [2.878, 11.577, 15.817], [2.875, 0.17, 15.815], [2.871, 5.876, 15.799], [5.68, 14.448, 15.82], [5.682, 3.007, 15.811], [5.691, 8.725, 15.801], [2.493, 14.181, 15.848], [2.492, 2.787, 15.855], [2.501, 8.508, 15.845], [0.363, 17.094, 15.848], [0.36, 5.625, 15.846], [0.363, 11.344, 15.847], [4.474, 13.043, 14.1], [4.464, 1.615, 14.1], [4.468, 7.327, 14.099], [4.086, 15.899, 14.107], [4.085, 4.471, 14.096], [4.09, 10.186, 14.097], [-0.004, 0.0, 13.808], [-0.004, 5.71, 13.807], [0.0, 11.428, 13.807], [2.857, 14.279, 13.81], [2.854, 2.856, 13.808], [2.858, 8.571, 13.805], [1.23, 15.515, 13.556], [1.229, 4.089, 13.543], [1.231, 9.801, 13.543], [1.626, 12.656, 13.539], [1.62, 1.235, 13.542], [1.622, 6.947, 13.552], [2.82, 16.986, 11.784], [2.82, 5.56, 11.784], [2.82, 11.273, 11.784], [0.031, 14.13, 11.784], [0.031, 2.703, 11.784], [0.031, 8.416, 11.784], [3.236, 14.357, 11.784], [3.236, 2.931, 11.784], [3.236, 8.644, 11.784], [5.319, 11.501, 11.784], [5.319, 0.074, 11.784], [5.319, 5.788, 11.784], [1.616, 12.663, 10.038], [1.616, 1.237, 10.038], [1.616, 6.95, 10.038], [1.234, 15.519, 10.038], [1.234, 4.093, 10.038], [1.234, 9.806, 10.038], [2.856, 14.279, 9.778], [2.856, 2.852, 9.778], [2.856, 8.566, 9.778], [5.698, 17.136, 9.778], [5.698, 5.71, 9.778], [5.698, 11.423, 9.778], [4.09, 15.894, 9.465], [4.09, 4.468, 9.465], [4.09, 10.181, 9.465], [4.463, 13.038, 9.466], [4.463, 1.611, 9.466], [4.463, 7.324, 9.466], [2.893, 11.56, 7.699], [2.893, 0.133, 7.699], [2.893, 5.846, 7.699], [5.661, 14.417, 7.7], [5.661, 2.99, 7.7], [5.661, 8.704, 7.7], [2.49, 14.228, 7.757], [2.49, 2.801, 7.757], [2.49, 8.514, 7.757], [0.36, 17.085, 7.757], [0.36, 5.659, 7.757], [0.36, 11.372, 7.757], [4.404, 12.983, 5.961], [4.404, 1.556, 5.961], [4.404, 7.27, 5.961], [4.151, 15.839, 5.962], [4.151, 4.413, 5.962], [4.151, 10.126, 5.962], [0.051, 0.02, 5.772], [0.051, 5.733, 5.772], [0.051, 11.446, 5.772], [2.801, 14.303, 5.772], [2.801, 2.876, 5.772], [2.801, 8.59, 5.772], [1.2, 15.506, 5.502], [1.2, 4.08, 5.502], [1.2, 9.793, 5.502], [1.652, 12.649, 5.5], [1.652, 1.223, 5.5], [1.652, 6.936, 5.5], [0.518, 3.495, 22.897], [3.314, 3.44, 22.379], [2.181, 5.924, 22.9], [0.905, 8.408, 22.848], [5.072, 5.937, 22.384], [3.699, 8.38, 22.421], [2.616, 10.83, 22.967], [1.372, 13.288, 22.814], [5.504, 10.889, 22.26], [4.213, 13.26, 22.855], [2.963, 15.703, 22.817], [1.719, 1.024, 22.818], [5.822, 15.74, 22.791], [4.587, 1.036, 22.782], [0.233, 1.923, 25.234], [3.107, 1.955, 25.131], [1.863, 4.368, 25.239], [0.614, 6.802, 25.176], [4.665, 4.392, 25.044], [3.534, 6.862, 25.124], [2.236, 9.235, 25.247], [0.993, 11.676, 25.148], [5.058, 9.288, 24.994], [3.902, 11.722, 25.258], [2.682, 14.155, 25.227], [1.471, 16.614, 25.215], [5.546, 14.168, 25.208], [4.315, 16.619, 25.201], [-0.008, 0.292, 27.589], [2.844, 0.292, 27.589], [1.622, 2.741, 27.589], [0.4, 5.189, 27.589], [4.473, 2.741, 27.589], [3.251, 5.189, 27.589], [2.029, 7.638, 27.589], [0.807, 10.086, 27.589], [4.881, 7.638, 27.589], [3.659, 10.086, 27.589], [2.436, 12.535, 27.589], [1.214, 14.984, 27.589], [5.288, 12.535, 27.589], [4.066, 14.984, 27.589], [0.264, 3.557, 29.942], [3.115, 3.557, 29.942], [1.893, 6.006, 29.942], [0.671, 8.454, 29.942], [4.745, 6.006, 29.942], [3.523, 8.454, 29.942], [2.301, 10.903, 29.942], [1.078, 13.351, 29.942], [5.152, 10.903, 29.942], [3.93, 13.351, 29.942], [2.708, 15.8, 29.942], [1.486, 1.108, 29.942], [5.56, 15.8, 29.942], [4.338, 1.108, 29.942]]}, "structure_relaxed_by_DFT": {"cell_angstrom": [[5.703, 0.0, 0.0], [0.0, 17.14, 0.0], [0.0, 0.0, 35.442]], "elements": ["Sr", "Sr", "Sr", "Sr", "Sr", "Sr", "O", "O", "O", "O", "O", "O", "O", "O", "O", "O", "O", "O", "Sn", "Sn", "Sn", "Sn", "Sn", "Sn", "O", "O", "O", "O", "O", "O", "Sr", "Sr", "Sr", "Sr", "Sr", "Sr", "O", "O", "O", "O", "O", "O", "O", "O", "O", "O", "O", "O", "Sn", "Sn", "Sn", "Sn", "Sn", "Sn", "O", "O", "O", "O", "O", "O", "Sr", "Sr", "Sr", "Sr", "Sr", "Sr", "O", "O", "O", "O", "O", "O", "O", "O", "O", "O", "O", "O", "Sn", "Sn", "Sn", "Sn", "Sn", "Sn", "O", "O", "O", "O", "O", "O", "Sr", "Sr", "Sr", "Sr", "Sr", "Sr", "O", "O", "O", "O", "O", "O", "O", "O", "O", "O", "O", "O", "Sn", "Sn", "Sn", "Sn", "Sn", "Sn", "O", "O", "O", "O", "O", "O", "Ag", "Ag", "Ag", "Ag", "Ag", "Ag", "Ag", "Ag", "Ag", "Ag", "Ag", "Ag", "Ag", "Ag", "Ag", "Ag", "Ag", "Ag", "Ag", "Ag", "Ag", "Ag", "Ag", "Ag", "Ag", "Ag", "Ag", "Ag", "Ag", "Ag", "Ag", "Ag", "Ag", "Ag", "Ag", "Ag", "Ag", "Ag", "Ag", "Ag", "Ag", "Ag", "Ag", "Ag", "Ag", "Ag", "Ag", "Ag", "Ag", "Ag", "Ag", "Ag", "Ag", "Ag", "Ag", "Ag"], "positions_angstrom": [[2.921, 16.948, 19.736], [2.901, 5.594, 19.707], [2.912, 11.277, 19.733], [5.642, 14.142, 19.729], [5.663, 2.661, 19.749], [5.666, 8.408, 19.695], [3.15, 14.364, 19.878], [3.17, 2.99, 19.924], [3.162, 8.624, 19.9], [5.421, 11.476, 19.917], [5.408, 0.059, 19.889], [5.398, 5.838, 19.905], [1.655, 12.621, 18.087], [1.666, 1.208, 18.11], [1.642, 6.925, 18.063], [1.197, 15.48, 18.061], [1.19, 4.057, 18.107], [1.22, 9.778, 18.08], [2.85, 14.276, 17.865], [2.851, 2.862, 17.887], [2.858, 8.566, 17.866], [0.009, 17.137, 17.872], [0.0, 5.705, 17.87], [0.015, 11.419, 17.87], [4.06, 15.93, 17.571], [4.042, 4.521, 17.593], [4.069, 10.214, 17.605], [4.508, 13.064, 17.605], [4.506, 1.664, 17.613], [4.5, 7.358, 17.576], [2.878, 11.574, 15.815], [2.876, 0.165, 15.818], [2.872, 5.873, 15.804], [5.682, 14.444, 15.818], [5.683, 3.008, 15.816], [5.691, 8.724, 15.804], [2.496, 14.191, 15.83], [2.496, 2.789, 15.84], [2.501, 8.509, 15.828], [0.362, 17.093, 15.834], [0.36, 5.628, 15.832], [0.361, 11.348, 15.83], [4.476, 13.049, 14.082], [4.469, 1.622, 14.083], [4.472, 7.333, 14.082], [4.085, 15.905, 14.088], [4.083, 4.478, 14.08], [4.089, 10.19, 14.079], [-0.002, 0.003, 13.808], [-0.002, 5.712, 13.808], [0.001, 11.43, 13.806], [2.856, 14.283, 13.809], [2.854, 2.859, 13.81], [2.858, 8.573, 13.805], [1.234, 15.522, 13.535], [1.235, 4.096, 13.527], [1.237, 9.809, 13.526], [1.621, 12.664, 13.524], [1.616, 1.242, 13.527], [1.618, 6.953, 13.534], [2.82, 16.986, 11.784], [2.82, 5.56, 11.784], [2.82, 11.273, 11.784], [0.031, 14.13, 11.784], [0.031, 2.703, 11.784], [0.031, 8.416, 11.784], [3.236, 14.357, 11.784], [3.236, 2.931, 11.784], [3.236, 8.644, 11.784], [5.319, 11.501, 11.784], [5.319, 0.074, 11.784], [5.319, 5.788, 11.784], [1.616, 12.663, 10.038], [1.616, 1.237, 10.038], [1.616, 6.95, 10.038], [1.234, 15.519, 10.038], [1.234, 4.093, 10.038], [1.234, 9.806, 10.038], [2.856, 14.279, 9.778], [2.856, 2.852, 9.778], [2.856, 8.566, 9.778], [5.698, 17.136, 9.778], [5.698, 5.71, 9.778], [5.698, 11.423, 9.778], [4.09, 15.894, 9.465], [4.09, 4.468, 9.465], [4.09, 10.181, 9.465], [4.463, 13.038, 9.466], [4.463, 1.611, 9.466], [4.463, 7.324, 9.466], [2.893, 11.56, 7.699], [2.893, 0.133, 7.699], [2.893, 5.846, 7.699], [5.661, 14.417, 7.7], [5.661, 2.99, 7.7], [5.661, 8.704, 7.7], [2.49, 14.228, 7.757], [2.49, 2.801, 7.757], [2.49, 8.514, 7.757], [0.36, 17.085, 7.757], [0.36, 5.659, 7.757], [0.36, 11.372, 7.757], [4.404, 12.983, 5.961], [4.404, 1.556, 5.961], [4.404, 7.27, 5.961], [4.151, 15.839, 5.962], [4.151, 4.413, 5.962], [4.151, 10.126, 5.962], [0.051, 0.02, 5.772], [0.051, 5.733, 5.772], [0.051, 11.446, 5.772], [2.801, 14.303, 5.772], [2.801, 2.876, 5.772], [2.801, 8.59, 5.772], [1.2, 15.506, 5.502], [1.2, 4.08, 5.502], [1.2, 9.793, 5.502], [1.652, 12.649, 5.5], [1.652, 1.223, 5.5], [1.652, 6.936, 5.5], [0.494, 3.505, 22.836], [3.306, 3.453, 22.386], [2.145, 5.929, 22.844], [0.881, 8.408, 22.811], [5.029, 5.949, 22.408], [3.686, 8.39, 22.442], [2.551, 10.837, 22.882], [1.314, 13.293, 22.766], [5.432, 10.882, 22.305], [4.151, 13.28, 22.754], [2.924, 15.722, 22.782], [1.693, 1.04, 22.76], [5.783, 15.747, 22.728], [4.562, 1.044, 22.727], [0.214, 1.915, 25.128], [3.084, 1.945, 25.053], [1.848, 4.359, 25.138], [0.598, 6.793, 25.094], [4.651, 4.385, 24.984], [3.514, 6.853, 25.041], [2.238, 9.234, 25.143], [0.99, 11.675, 25.081], [5.055, 9.282, 24.957], [3.897, 11.718, 25.122], [2.665, 14.147, 25.13], [1.444, 16.604, 25.118], [5.518, 14.158, 25.097], [4.298, 16.614, 25.107], [0.004, 0.281, 27.451], [2.855, 0.281, 27.451], [1.633, 2.73, 27.451], [0.411, 5.178, 27.451], [4.485, 2.73, 27.451], [3.263, 5.178, 27.451], [2.041, 7.627, 27.451], [0.819, 10.075, 27.451], [4.892, 7.627, 27.451], [3.67, 10.075, 27.451], [2.448, 12.524, 27.451], [1.226, 14.972, 27.451], [5.3, 12.524, 27.451], [4.078, 14.972, 27.451], [0.275, 3.546, 29.804], [3.127, 3.546, 29.804], [1.905, 5.995, 29.804], [0.683, 8.443, 29.804], [4.756, 5.995, 29.804], [3.534, 8.443, 29.804], [2.312, 10.892, 29.804], [1.09, 13.34, 29.804], [5.164, 10.892, 29.804], [3.942, 13.34, 29.804], [2.72, 15.789, 29.804], [1.498, 1.098, 29.804], [5.571, 15.789, 29.804], [4.349, 1.098, 29.804]]}, "run_times": ["search of a film's placings with PET-MAD (176 atoms): 154 s on 16 vCPUs (AMD EPYC).", "r²SCAN+rVV10 relaxation of a slab, 5 runs (56 to 176 atoms): 77 to 825 s each on 16 vCPUs (AMD EPYC).", "r²SCAN+rVV10 levels of a slab (176 atoms): 309 s on 16 vCPUs (AMD EPYC)."]}